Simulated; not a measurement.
{"formula": "Co2TiGa", "space_group": "Fm-3m", "property": "relaxed structure and ground state", "method": {"name": "PBE0", "program": "dft", "in_general": "The crystal is relaxed with density functional theory in a plane-wave PAW code, using PBE0, a hybrid functional with a quarter of exact exchange, with spin. DFT starts from a learned potential's guess (PET-MAD or PET-OMat) where that lies near the starting structure, and from the starting structure too where the guess goes far. A few collinear magnetic orders are tried wherever a moment survives, and the relaxation keeps the starting symmetry unless such an order lowers it. All this is at 0 K, for perfectly ordered crystals, without zero-point energy, spin–orbit coupling, a Hubbard U or long-range dispersion forces. Here r²SCAN relaxes each crystal first and searches its magnetic orders. PBE0 then relaxes it again on a coarser k-mesh, and its energy is corrected to the usual mesh by the change that r²SCAN shows between the two. In HSE06, where we tested it, that leaves an error of about 2 meV per atom in an insulator, and up to 20 in a metal. Where both functionals give a crystal no moments and a gap of over 0.15 eV, and r²SCAN shows that the coarser mesh displaces its structure, that is corrected in the same way.", "caveats": ["In a magnetic alloy or element, PBE0 has several states of the d orbitals, and one of lower symmetry may lie below this one. In our tests in HSE06 one did in four of eight such metals, by 0.04 to 0.21 eV per atom.", "The hcp Co that was compared keeps the crystal's symmetry. In our tests in HSE06, a state of its d orbitals with lower symmetry lay up to 0.11 eV per atom below that, though still above fcc Co."]}, "notes": ["In a magnetic alloy or element, PBE0 has several states of the d orbitals, and one of lower symmetry may lie below this one. In our tests in HSE06 one did in four of eight such metals, by 0.04 to 0.21 eV per atom.", "PBE0 began from r²SCAN's result, and ran on a coarser k-mesh. Its energy is corrected to the usual mesh by the change that r²SCAN shows between the two, which in a metal leaves it uncertain by 5 to 20 meV per atom.", "The hcp Co that was compared keeps the crystal's symmetry. In our tests in HSE06, a state of its d orbitals with lower symmetry lay up to 0.11 eV per atom below that, though still above fcc Co."], "structure": {"cell": {"a": 5.88}, "sites": [["Co", "8c", 0.25, 0.25, 0.25], ["Ti", "4a", 0, 0, 0], ["Ga", "4b", 0.5, 0.5, 0.5]], "relaxed_in": "PBE0", "starting_structure": "a measured one from the Crystallography Open Database", "before_relaxation": {"space_group": "Fm-3m", "cell": {"a": 5.848}, "sites": [["Co", "8c", 0.25, 0.25, 0.25], ["Ti", "4a", 0, 0, 0], ["Ga", "4b", 0.5, 0.5, 0.5]]}}, "values": {"volume_Å3_per_atom": 12.71, "density_g_per_cm3": 7.69, "band_gap_eV": 0.0, "magnetic_order": "antiferromagnetic", "net_spin_moment_μB_per_formula_unit": 0.0, "largest_atomic_spin_moment_μB": 1.61}, "measured": ["Measured at an unlisted temperature: a = 5.848 Å (Ooiwa, Journal of the Physical Society of Japan 54, 1581, 1985; COD 1525031). The relaxed volume is 1.6% larger."], "notes_on_the_results": {"notes": ["Relaxed Co₂TiGa: space group Fm-3m, 4 atoms in the primitive cell, 12.71 Å³ per atom, 7.69 g/cm³", "Neighbours: Co has 4 Ti at 2.55 Å, 4 Ga at 2.55 Å and 6 Co at 2.94 Å. Ti has 8 Co at 2.55 Å and 6 Ga at 2.94 Å. Ga has 8 Co at 2.55 Å and 6 Ti at 2.94 Å.", "Formation energy: −0.566 eV per atom, from ferromagnetic fcc Co (space group Fm-3m; PBE0 puts this form 130 meV per atom lower than hcp Co), ω-Ti (space group P6/mmm; PBE0 puts this form 12 meV per atom lower than hcp Ti) and α-Ga (space group Cmce).", "Magnetism: antiferromagnetic, with no net moment. Spins are opposed in 1/3 of the Co–Co pairs at 2.94 Å and in 2/3 at 4.16 Å. The spins form alternating (100) layers, 2.9 Å apart. The moments within atomic spheres, whose radii are about 0.4 of each atom's shortest bond and so grow with it, are Co ±1.61 μB. This order is the lowest that a search in r²SCAN found from nine collinear starts. In r²SCAN itself, the best order with opposed spins lies 41 meV per Co below parallel spins.", "This order strains the crystal by up to 2.1%, which is averaged out in the structure above.", "r²SCAN had relaxed the crystal to 12.29 Å³ per atom.", "Band gap (PBE0): none, so it is a metal."]}, "run_times": {"this_calculation": ["r²SCAN single point, 2 runs (4 atoms, spin-polarised): 2 s (6×6×6 k-mesh) and 20 s (9×9×9 k-mesh, light settings) on 4 vCPUs (AMD EPYC).", "r²SCAN relaxation (4 atoms, 9×9×9 k-mesh, spin-polarised, 5 steps): 19 s on 4 vCPUs (Intel Xeon).", "r²SCAN relaxation, 2 runs (spin-polarised): 15 s (4 atoms, 16×16×16 k-mesh, 4 steps) and 16 s (8 atoms, 392 k-points, 6 steps) on 16 vCPUs (AMD EPYC).", "r²SCAN single point, 13 runs: from 3 s (4 atoms, 9×9×9 k-mesh, light settings) to 83 s (8 atoms, 864 k-points, spin-polarised) on 4 vCPUs, summing to 5.1 min.", "PBE0 single point, 6 runs (spin-polarised): from 58 s (4 atoms, 432 k-points) to 3.7 min (8 atoms, 216 k-points) on 16 vCPUs, summing to 15 min.", "PBE0 relaxation (8 atoms, 216 k-points, spin-polarised, 5 steps): 23 min on 16 vCPUs (Intel Xeon).", "Together these used 11 vCPU-hours."]}}